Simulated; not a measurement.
{"title": "A matched pair for the selective deposition of HfO₂: HfCl₄, with benzaldehyde as the inhibitor, on W(110) and on Si₃N₄", "precursor": "HfCl₄ [hafnium tetrachloride]", "inhibitor": "benzaldehyde", "co-reactant": "H₂O [water]", "series": ["Selective deposition: each precursor, after benzaldehyde, on two surfaces. The first is bare W(110), and the second is amorphous Si₃N₄ with 4.3 NH₂ and 4.3 NH per nm²", "Selective deposition: HfCl₄ [hafnium tetrachloride], after each inhibitor, on two surfaces. The first is bare W(110), and the second is amorphous Si₃N₄ with 4.3 NH₂ and 4.3 NH per nm²"], "method": "Plane-wave PAW DFT, on periodic slabs. Learned potentials quenched any glass and proposed the poses and paths, and r²SCAN+rVV10 refined the lowest, so it gives the structures, bond lengths and charges. The other functionals' energies are single points on those structures, with hybrids only where the slab has a gap. A lower pose or path may exist, and only a few sorts of first reaction were searched. On a layer those were up to three sorts at what is left of the surface, and one attack on the inhibitor.", "known_errors": "Such calculations failed our test of whether they predict a measured selectivity. A kinetic rule, which we fixed beforehand, turned their energies into a call of growth on one surface, on the other, or with no selectivity. It was right for 22 of 50 published cases (44%), where always saying “no selectivity” is right for 25. Of the 25 selective cases it got 6 and had 3 backwards, and it called 9 of the other 25 selective. Where all the functionals agreed it was right for 19 of 38. On 24 further cases it got 11, as does that same guess. This tests the slabs, the energies and that rule together, and says nothing of any one energy's accuracy. The simpler comparisons of rates that are given here weren't tested themselves, and neither they nor the methods' agreement should be read as a forecast of whether or where a film grows. Each surface is one small, ideal patch, which is taken to stay as it is. A rate is that of the most reactive site that was found, however scarce, so a face with few such sites can seem as reactive as one with many. Steps, grain boundaries, dirt, later reactions, the precursor's decomposition in the gas and the growth of nuclei are left out, so a ratio of first steps' rates isn't a film's selectivity. This method's transition states missed our check against measurements: r²SCAN+rVV10 put 18 of 19, mostly of small molecules on silicon and metals, lower against the gas than experiments do, and was off by 0.38 eV on average (76% of their mean size, or 3.7 decades in a rate at 250 °C), and rev-vdW-DF2 by 0.30 eV (59%). A second check judged r²SCAN+rVV10's mean errors by pass marks that we fixed beforehand. Its measurements are mostly of small molecules, and its desorptions mostly of weakly bound ones, near 200 K. The 55 free-energy barriers to desorption from metals were 22% off, mostly too high, which passes, but is no better than guessing one value for all (rev-vdW-DF2 was 30% off, mostly too low, and misses). Without Au and Ag r²SCAN+rVV10's error is 32%, which would miss. The 31 on bare oxides and graphite were 18% off, which passes (rev-vdW-DF2 was 29% off, and misses). The 20 prefactors of desorption were 1.5 decades off, mostly too high, which only just passes, but is no better than guessing one value for all. The 16 free-energy barriers to a first reaction on metals were 26% off, mostly too low, which misses (rev-vdW-DF2 was 26% off, mostly too low, and misses). The 14 free-energy barriers to a layer's decomposition on metals were 51% off, mostly too high, which misses, and is no better than guessing one value for all (rev-vdW-DF2 was 50% off, and misses). The worst was four times too high, in a perfect layer that left its fragments no free site, and 3 more layers gave no value. The 10 chances that a precursor reacts at a collision were 4.2 decades off, too high in 8, which misses, and is no better than guessing one value for all (rev-vdW-DF2 was 4.0 decades off, too high in 8, and misses). About half of those references are our estimates from the dose that saturates a face, whereas the calculation is for its best site. The 12 chances that H₂ or CH₄ reacts at a collision with a metal were 1.6 decades off, too high in 12, which passes (rev-vdW-DF2 was 1.0 decades off, too high in 10, and passes). The 43 full layers' densities were 27% off, which misses. On metals the outcome was right for 42 of 43 molecules that react on heating, and 18 of 27 that leave whole, which misses. Another 5 of its slowest cases hadn't ended. No rate was checked for a precursor of Mo, Ru or Hf, on a native oxide, or for any precursor on a layer. The Si₃N₄ slab isn't in its lowest form. The values here count from the slab as it was prepared, unless they say otherwise.", "definitions": "Energies are electronic ones, in eV, with no zero-point term. A binding energy, a top and a reaction energy count from the surface and the molecule apart, and are negative where they lie lower. A reaction's top is its highest saddle, or what stands in for one, and its products may lie higher still. Its barrier is that top above the whole molecule's bound state, as it's given. No barrier was searched between that state and the gas or a path's start, so the desorption barrier is taken as the binding's size. A reaction's values are those of the site where its path was followed, and its product may lie lower at another. A table of the fastest reaction's rates takes each method's own fastest at each temperature. But on a layer each reaction's way in from the gas was followed too, and gives the top where it's the harder step. A layer's loss counts from the intact layer, with any co-reactant apart. It's that of one of the better-held molecules, so a weaker one may go sooner, and the last ones later. A method that has no value for it is given r²SCAN+rVV10's in the fates. Those and the uptakes are a freshly dosed layer's, before any co-reactant. A star marks what is bound to the surface, and ·H a molecule or ligand that has taken up a hydrogen.", "rates": {"about": "Rates are by transition-state theory, from each named method's energies on r²SCAN+rVV10's structures, with a value for each temperature. The spread is the range of the methods' logarithms. rev-vdW-DF2 and optB88-vdW are close kin, so their agreement shows little. Gases are ideal, with their translation, rigid rotation, symmetry number and spin. Calculated vibrations are r²SCAN+rVV10's harmonic ones, of the whole molecule and of the surface's light atoms that it engages. A small imaginary one counts as real, and any under 50 cm⁻¹ is raised to that. Vibrations from the clean face are r²SCAN+rVV10's harmonic ones for the same sort of state without the inhibitor, so they leave out any entropy that crowding takes. Estimated vibrations come from a rule of ours, which turns a gas's rigid motions into soft vibrations and is fitted to calculated ones, so their prefactors are only typical ones. On 919 calculated states, most of them outside that fit, it misses the free energy's thermal part by 12% on average (about 13-fold in a rate at 280 °C), and by far more with bulky ligands, so it's shifted to match a like calculated state where there is one. Every site is taken to cover 0.2 nm², to match the calculated one, to ignore its neighbours and to trap each molecule that strikes it while it's empty. Desorption follows from that by detailed balance. “At once” marks a constant over kT/h, about 10¹³ s⁻¹, where this theory fails and no spread is given. A reaction's rate is how fast an unreacted site is converted for good, if that were its only reaction. A product can fall back until its by-product leaves, or until a further step uses it up, which is assumed to take a second. Only the time that a site spends unreacted is counted, so a rate can exceed that step's. A reaction with no barrier, whose product lies below the bound molecule, is taken straight from the gas, with no wait as that molecule, so its rate is an upper limit. A layer's group that leaves as a molecule counts as lost only once it's in the gas. An H atom that splits off an arriving molecule on a metal is assumed not to return. The rate includes the wait for a molecule, so it can't exceed the collisions, and methods that all reach that limit may still differ on the barrier. Tunnelling, other conformers and a weakly bound molecule's free gliding are left out, so the spread isn't the whole error. These are single steps on an ideal face, and not rates of growth.", "celsius": [150, 250, 350], "pressures_Pa": {"precursor": 10, "inhibitor": 100, "co-reactant": 100}}, "surfaces": {"W(110)": {"is": "bare W(110)", "work_function_eV": {"r²SCAN+rVV10": 4.99}}, "Si₃N₄": {"is": "amorphous Si₃N₄ with 4.3 NH₂ and 4.3 NH per nm²", "note": "This is one patch of 1.2 nm² of one glass, whose sites differ from each other and from other patches'. Its top has tetrahedra that share an edge, which may be unusually reactive.", "slab's_band_edges_from_the_vacuum_eV": {"r²SCAN+rVV10": {"highest_filled": -4.53, "lowest_empty": -0.76}, "HSE06-D3(BJ)": {"highest_filled": -5.15, "lowest_empty": -0.75}}}}, "precursor_on_the_clean_surfaces": {"W(110)": {"cell": "1.13 nm², 64 atoms before the gas, 3×3 k-points and 510 eV", "whole_molecule": {"held_by": "4 bonds between its Hf and the face's W and 3 bonds between its Cl and the face's W", "shortest_distances_Å": {"its Hf to the face's W": 2.76, "its Cl to the face's W": 2.51}, "its_most_stretched_bond": "Hf–Cl, by 10%", "bader_charge_of_the_bound_molecule_e": -0.65, "binding_energy_eV": {"r²SCAN+rVV10": -3.09, "rev-vdW-DF2": -2.74, "optB88-vdW": -2.7, "spread": "0.39 eV (13%)"}, "vibrations": "calculated", "desorption": {"log10_prefactor_per_second_at_250_C": 17.4, "log10_rate_constant_per_second": {"r²SCAN+rVV10": [-18.1, -11.3, -6.7], "rev-vdW-DF2": [-14.0, -8.0, -3.9], "optB88-vdW": [-13.5, -7.6, -3.6], "spread": [4.6, 3.7, 3.1]}}}, "fastest_reaction_by_r²SCAN+rVV10_at_250_C": {"equation": "HfCl₄ → HfCl₃* + Cl*", "doubts": ["Some of these results are doubtful; see the notes after them."], "sort": "scission of its Hf–Cl bond", "lengths_at_its_top_Å": {"Hf–Cl, parting": 3.27}, "bader_charge_of_the_gas's_atoms_at_its_end_e": -1.16, "barrier_eV": {"r²SCAN+rVV10": 0.07, "rev-vdW-DF2": 0.12, "optB88-vdW": 0.26, "spread": "0.19 eV"}, "top_eV": {"r²SCAN+rVV10": -3.02, "rev-vdW-DF2": -2.62, "optB88-vdW": -2.44, "spread": "0.58 eV (19%)"}, "reaction_energy_eV": {"rev-vdW-DF2": -2.66, "optB88-vdW": -2.48}, "vibrations": "calculated", "log10_prefactor_per_second_at_250_C": 12.2, "notes_on_the_results": {"doubts": ["By r²SCAN+rVV10 at 250 °C its product mostly falls back, so its rate rests on the assumed further step, and would be higher if that is quicker, as when its parts move apart on the metal or one of them desorbs."]}}, "log10_rate_of_the_fastest_reaction_per_site_per_second": {"r²SCAN+rVV10": [-0.8, -0.7, -0.6], "rev-vdW-DF2": [-1.3, -1.1, -1.0], "optB88-vdW": [-3.1, -2.6, -2.2], "spread": [2.3, 1.9, 1.6]}}, "Si₃N₄": {"cell": "1.16 nm², 105 atoms before the gas, 1×1 k-points and 510 eV", "whole_molecule": {"held_by": "2 bonds between its Hf and the face's N and 1 hydrogen bond between its Cl and the face's H", "shortest_distances_Å": {"its Hf to the face's N": 2.32, "its Cl to the face's H": 2.37}, "its_most_stretched_bond": "Hf–Cl, by 7%", "bader_charge_of_the_bound_molecule_e": -0.2, "binding_energy_eV": {"r²SCAN+rVV10": -2.08, "rev-vdW-DF2": -1.84, "optB88-vdW": -2.03, "HSE06-D3(BJ)": -2.35, "ωB97M-V": -2.29, "spread": "0.51 eV (25%)"}, "vibrations": "calculated", "desorption": {"log10_prefactor_per_second_at_250_C": 17.7, "log10_rate_constant_per_second": {"r²SCAN+rVV10": [-5.6, -1.1, 1.9], "rev-vdW-DF2": [-2.8, 1.1, 3.8], "optB88-vdW": [-5.0, -0.7, 2.3], "HSE06-D3(BJ)": [-8.9, -3.8, -0.3], "ωB97M-V": [-8.2, -3.2, 0.1], "spread": [6.1, 4.9, 4.1]}}}, "fastest_reaction_by_r²SCAN+rVV10_at_250_C": {"equation": "N–H* + HfCl₄ → N–HfCl₃* + HCl", "sort": "exchange of its Cl with the face's N–H", "lengths_at_its_top_Å": {"N–H, parting": 1.52, "Hf–Cl, parting": 4.18, "Hf–N, forming": 2.13}, "barrier_eV": {"r²SCAN+rVV10": 0.79, "rev-vdW-DF2": 0.77, "optB88-vdW": 0.8, "HSE06-D3(BJ)": 0.85, "ωB97M-V": 0.97, "spread": "0.20 eV (25%)"}, "top_eV": {"r²SCAN+rVV10": -1.29, "rev-vdW-DF2": -1.07, "optB88-vdW": -1.22, "HSE06-D3(BJ)": -1.5, "ωB97M-V": -1.33, "spread": "0.43 eV (33%)"}, "reaction_energy_with_the_by_product_in_the_gas_eV": {"r²SCAN+rVV10": -0.81, "rev-vdW-DF2": -0.64, "optB88-vdW": -0.76, "HSE06-D3(BJ)": -1.02, "ωB97M-V": -0.99, "spread": "0.38 eV (47%)"}, "desorption_barrier_of_the_by_product_eV": {"r²SCAN+rVV10": 0.48, "rev-vdW-DF2": 0.44, "optB88-vdW": 0.48, "HSE06-D3(BJ)": 0.49, "ωB97M-V": 0.37, "spread": "0.12 eV (25%)"}, "vibrations": "calculated", "log10_prefactor_per_second_at_250_C": 12.0}, "log10_rate_of_the_fastest_reaction_per_site_per_second": {"r²SCAN+rVV10": [2.4, 4.0, 4.1], "rev-vdW-DF2": [3.1, 4.1, 4.1], "optB88-vdW": [2.3, 4.0, 4.1], "HSE06-D3(BJ)": [1.6, 3.9, 4.1], "ωB97M-V": [1.7, 3.7, 4.0], "spread": [1.5, 0.4, 0.1]}}}, "inhibitor_on_the_clean_surfaces": {"W(110)": {"cell": "1.13 nm², 64 atoms before the gas, 3×3 k-points and 540 eV", "whole_molecule": {"held_by": "1 bond between its O and the face's W and 12 bonds between its C and the face's W", "shortest_distances_Å": {"its O to the face's W": 1.97, "its C to the face's W": 2.17}, "its_most_stretched_bond": "O–C, by 14%", "bader_charge_of_the_bound_molecule_e": -1.85, "binding_energy_eV": {"r²SCAN+rVV10": -4.88, "rev-vdW-DF2": -4.23, "optB88-vdW": -3.87, "spread": "1.01 eV (21%)"}, "vibrations": "calculated", "desorption": {"log10_prefactor_per_second_at_250_C": 20.0, "log10_rate_constant_per_second": {"r²SCAN+rVV10": [-38.7, -27.5, -19.9], "rev-vdW-DF2": [-31.0, -21.2, -14.6], "optB88-vdW": [-26.7, -17.8, -11.7], "spread": [12.0, 9.7, 8.2]}}}, "fastest_reaction_by_r²SCAN+rVV10_at_250_C": {"equation": "benzaldehyde → C₇H₅O* + H*, by C–H scission", "doubts": ["Some of these results are doubtful; see the notes after them."], "sort": "scission of one of its C–H bonds", "lengths_at_its_top_Å": {"C–H, parting": 1.7}, "bader_charge_of_the_gas's_atoms_at_its_end_e": -2.62, "barrier_eV": {"r²SCAN+rVV10": 0.68, "rev-vdW-DF2": 0.62, "optB88-vdW": 0.66, "spread": "0.06 eV (9%)"}, "top_eV": {"r²SCAN+rVV10": -4.19, "rev-vdW-DF2": -3.61, "optB88-vdW": -3.21, "spread": "0.98 eV (23%)"}, "reaction_energy_eV": {"r²SCAN+rVV10": -5.31, "rev-vdW-DF2": -4.61, "optB88-vdW": -4.22, "spread": "1.09 eV (21%)"}, "vibrations": "calculated", "log10_prefactor_per_second_at_250_C": 13.2, "notes_on_the_results": {"doubts": ["By r²SCAN+rVV10 at 250 °C its H could return within a second, so its rate holds only if that H is carried off.", "A path with a saddle 0.32 eV lower was passed over, for its poorer product or its other stages.", "Its reaction energy is that of a lower form of the product, to which no way was calculated."]}}, "log10_rate_of_the_fastest_reaction_per_site_per_second": {"r²SCAN+rVV10": [5.4, 5.3, 5.3], "rev-vdW-DF2": [5.4, 5.3, 5.3], "optB88-vdW": [5.4, 5.3, 5.3], "spread": [0.0, 0.0, 0.0]}}, "Si₃N₄": {"cell": "1.16 nm², 105 atoms before the gas, 1×1 k-points and 540 eV", "whole_molecule": {"held_by": "1 hydrogen bond between its O and the face's H", "shortest_distances_Å": {"its O to the face's H": 2.09}, "bader_charge_of_the_bound_molecule_e": -0.05, "binding_energy_eV": {"r²SCAN+rVV10": -0.83, "rev-vdW-DF2": -0.73, "optB88-vdW": -0.89, "HSE06-D3(BJ)": -0.89, "ωB97M-V": -0.85, "spread": "0.16 eV (19%)"}, "vibrations": "calculated", "desorption": {"log10_prefactor_per_second_at_250_C": 17.2, "log10_rate_constant_per_second": {"r²SCAN+rVV10": [8.7, 10.3, 11.4], "rev-vdW-DF2": [9.9, 11.3, 12.3], "optB88-vdW": [8.0, 9.8, 11.0], "HSE06-D3(BJ)": [8.0, 9.8, 11.0], "ωB97M-V": [8.5, 10.2, 11.3], "spread": [1.9, 1.5, 1.3]}}}, "fastest_reaction_by_r²SCAN+rVV10_at_250_C": {"equation": "benzaldehyde → C₇H₆O*, with new covalent bonds", "doubts": ["Some of these results are doubtful; see the notes after them."], "sort": "a reaction in which the face's Si–N bond parts", "lengths_at_its_top_Å": {"Si–N, parting": 1.84, "O–Si, forming": 2.38, "C–N, forming": 1.65}, "bader_charge_of_the_gas's_atoms_at_its_end_e": -0.48, "barrier_eV": {"r²SCAN+rVV10": 1.16, "rev-vdW-DF2": 1.11, "optB88-vdW": 1.23, "HSE06-D3(BJ)": 1.21, "ωB97M-V": 1.21, "spread": "0.12 eV (10%)"}, "top_eV": {"r²SCAN+rVV10": 0.33, "rev-vdW-DF2": 0.38, "optB88-vdW": 0.34, "HSE06-D3(BJ)": 0.32, "ωB97M-V": 0.36, "spread": "0.06 eV (18%)"}, "reaction_energy_eV": {"r²SCAN+rVV10": -1.45, "rev-vdW-DF2": -1.25, "optB88-vdW": -1.35, "HSE06-D3(BJ)": -1.54, "ωB97M-V": -1.54, "spread": "0.29 eV (20%)"}, "vibrations": "calculated", "log10_prefactor_per_second_at_250_C": 11.1, "notes_on_the_results": {"doubts": ["Its reaction energy is that of a lower form of the product, to which no way was calculated."]}}, "log10_rate_of_the_fastest_reaction_per_site_per_second": {"r²SCAN+rVV10": [-4.7], "rev-vdW-DF2": [-5.6, -5.7, -6.0], "optB88-vdW": [-5.2, -5.3], "HSE06-D3(BJ)": [-3.5, -3.8, -4.5], "ωB97M-V": [-6.0, -5.3, -4.7]}, "other_reactions": [{"equation": "N–H* + benzaldehyde → N–(benzaldehyde·H)*", "r²SCAN+rVV10": {"reaction_energy_eV": -1.02}, "notes_on_the_results": {"doubts": ["At 250 °C its product mostly falls back."]}}, {"equation": "NH₂* + benzaldehyde → N=C₇H₆* + H₂O", "doubts": ["Some of these results are doubtful; see the notes after them."], "r²SCAN+rVV10": {"top_eV": 0.79, "reaction_energy_with_the_by_product_in_the_gas_eV": -0.1}, "notes_on_the_results": {"doubts": ["Its saddle is very loose, or another motion's."]}}]}}, "inhibitor_layers": {"W(110)": {"form": "a layer of C₇H₅O from benzaldehyde, held by O–W and C–W bonds (benzaldehyde → C₇H₅O* + ½ H₂)", "molecules_in_the_cell": 3, "molecules_per_nm2": 2.0, "height_Å": 2.9, "bonds_to_the_face": {"O–W": {"for_each_molecule": 1.7, "mean_Å": 2.11}, "C–W": {"for_each_molecule": 10.7, "mean_Å": 2.39}}, "share_of_the_face_hidden_from_above": 0.83, "widest_opening_from_above_Å": 1.9, "widest_opening_with_one_missing_Å": 6.6, "energy_of_adding_the_first_eV": {"r²SCAN+rVV10": -4.11, "rev-vdW-DF2": -3.63, "optB88-vdW": -3.33, "spread": "0.78 eV (19%)"}, "loss_by_H₂O": {"equation": "C₇H₅O* + H₂O → benzaldehyde + OH*", "doubts": ["Some of these results are doubtful; see the notes after them."], "top_eV": {"r²SCAN+rVV10": -0.05, "rev-vdW-DF2": 0.04, "optB88-vdW": 0.06, "spread": "0.11 eV"}, "note": "In r²SCAN+rVV10 its top is crossed far faster than this, and the rate is set by the escape of what leaves.", "reaction_energy_with_the_by_product_adsorbed_eV": {"r²SCAN+rVV10": -1.51, "rev-vdW-DF2": -1.25, "optB88-vdW": -1.24, "spread": "0.27 eV (18%)"}, "reaction_energy_with_the_by_product_in_the_gas_eV": {"r²SCAN+rVV10": 3.34, "rev-vdW-DF2": 3.07, "optB88-vdW": 2.79, "spread": "0.55 eV (16%)"}, "the_same_with_the_product_settled_to_a_lower_form_which_the_rates_do_not_use_eV": {"r²SCAN+rVV10": 3.01, "rev-vdW-DF2": 2.75, "optB88-vdW": 2.49, "spread": "0.52 eV (17%)"}, "vibrations": "calculated", "notes_on_the_results": {"doubts": ["This is of H₂O's binding. The face has rearranged under the bound molecule, in that 1 of its W–C bonds parted. The binding includes that, and no barrier to it was searched for.", "The layer is crowded, in that its weakest molecule gains 0.3 eV less than a lone one in r²SCAN+rVV10. Any one molecule's loss can relieve that, so a fast loss may only thin the layer."]}}}, "Si₃N₄": {"form": "a layer of C₇H₇O from benzaldehyde, held by C–N bonds, in place of some of the face's H (benzaldehyde + H* → C₇H₇O*)", "molecules_in_the_cell": 5, "molecules_per_nm2": 4.3, "height_Å": 5.8, "bonds_to_the_face": {"C–N": {"for_each_molecule": 1.0, "mean_Å": 1.44}}, "hydrogen_bonds": {"the face's N–H to its O": {"for_each_molecule": 0.4, "mean_Å": 2.0}, "its O–H to the face's N": {"for_each_molecule": 0.4, "mean_Å": 1.89}}, "share_of_the_face_hidden_from_above": 0.97, "widest_opening_from_above_Å": 1.0, "widest_opening_with_one_missing_Å": 2.8, "face's_protons_left_in_the_cell": {"N–H": 10}, "energy_of_adding_the_first_eV": {"r²SCAN+rVV10": -1.0, "rev-vdW-DF2": -0.89, "optB88-vdW": -0.98, "HSE06-D3(BJ)": -1.19, "ωB97M-V": -1.1, "spread": "0.30 eV (30%)"}, "notes_on_the_results": {"doubts": ["By r²SCAN+rVV10 this form wouldn't be taken up in 100 s at 100 Pa and then stay for a second, between 100 and 300 °C, so the layer may not form."]}}}, "precursor_on_a_full_layer": {"W(110)": {"cell": "1.48 nm², with 123 atoms in the slab and its layer, 2×2 k-points and a cutoff of 540 eV", "doubts": ["Some of these results are doubtful; see the notes after them."], "not_searched": ["No further reaction was searched, since in the learned potential the precursor reacts freely with the face itself."], "whole_molecule": {"held_by": "bonding of its Hf to an inhibitor's O and bonding of its Cl to the face's W", "shortest_distances_Å": {"its Cl to the face's W": 2.64, "its Hf to an inhibitor's O": 2.03}, "height_of_its_Hf_above_the_undisturbed_layer's_highest_heavy_atom_Å": 1.5, "bader_charge_of_the_bound_molecule_e": -0.09, "binding_energy_eV": {"r²SCAN+rVV10": -1.62, "rev-vdW-DF2": -1.23, "optB88-vdW": -1.3, "spread": "0.39 eV (24%)"}, "vibrations": "estimated", "desorption": {"log10_prefactor_per_second_at_250_C": 18.3, "log10_rate_constant_per_second": {"r²SCAN+rVV10": [-0.2, 3.3, 5.7], "rev-vdW-DF2": [4.4, 7.1, 8.9], "optB88-vdW": [3.5, 6.4, 8.3], "spread": [4.6, 3.8, 3.2]}}}, "fastest_reaction_by_r²SCAN+rVV10_at_250_C": {"equation": "HfCl₄ → its products* (Hf–Cl parted)", "doubts": ["Some of these results are doubtful; see the notes after them."], "sort": "the reaction of a pose as DFT relaxed it", "reaction_energy_eV": {"r²SCAN+rVV10": -1.8, "rev-vdW-DF2": -1.41, "optB88-vdW": -1.46, "spread": "0.39 eV (22%)"}, "vibrations": "estimated", "notes_on_the_results": {"doubts": ["No barrier was found on the path to its product. By r²SCAN+rVV10 at 250 °C its product mostly falls back, so its rate rests on the assumed further step, and would be higher if that is quicker.", "That nothing hinders its way from the gas is the learned potential's finding alone."]}}, "log10_rate_of_the_fastest_reaction_per_site_per_second": {"r²SCAN+rVV10": [4.2, 2.6, 0.0], "rev-vdW-DF2": [1.8, -1.2, -3.2], "optB88-vdW": [2.4, -0.7, -2.8], "spread": [2.4, 3.8, 3.2]}, "notes_on_the_results": {"doubts": ["The search moved inhibitors by up to 2.4 Å across the face, and the energies include that. No barrier to those moves was calculated, so the layer may block more than this shows."]}}, "Si₃N₄": "It wasn't calculated, since this layer isn't shown to stay at any of these temperatures, by any of the methods."}, "precursor_on_a_layer_with_one_molecule_missing": {"W(110)": {"cell": "1.48 nm², with 110 atoms in the slab and its layer, 2×2 k-points and a cutoff of 540 eV", "not_searched": ["No further reaction was searched, since in the learned potential the precursor reacts freely with the face itself."], "whole_molecule": {"held_by": "bonding of its Hf to the face's W and bonding of its Cl to the face's W", "shortest_distances_Å": {"its Cl to the face's W": 2.55, "its Hf to the face's W": 2.7}, "height_of_its_Hf_above_the_undisturbed_layer's_highest_heavy_atom_Å": 0.1, "bader_charge_of_the_bound_molecule_e": -0.76, "binding_energy_eV": {"r²SCAN+rVV10": -2.98, "rev-vdW-DF2": -2.63, "optB88-vdW": -2.64, "spread": "0.35 eV (12%)"}, "vibrations": "estimated", "desorption": {"log10_prefactor_per_second_at_250_C": 18.3, "log10_rate_constant_per_second": {"r²SCAN+rVV10": [-16.5, -9.8, -5.3], "rev-vdW-DF2": [-12.3, -6.4, -2.5], "optB88-vdW": [-12.4, -6.5, -2.5], "spread": [4.2, 3.4, 2.8]}}}, "fastest_reaction_by_r²SCAN+rVV10_at_250_C": {"equation": "HfCl₄ → its products* (Hf–Cl parted)", "doubts": ["Some of these results are doubtful; see the notes after them."], "sort": "the reaction of a pose as DFT relaxed it", "reaction_energy_eV": {"r²SCAN+rVV10": -3.69, "rev-vdW-DF2": -3.29, "optB88-vdW": -3.23, "spread": "0.46 eV (12%)"}, "vibrations": "estimated", "notes_on_the_results": {"doubts": ["No barrier was found on the path to its product, so its rate is an upper limit.", "That nothing hinders its way from the gas is the learned potential's finding alone."]}}, "log10_rate_of_the_fastest_reaction_per_site_per_second": {"r²SCAN+rVV10": [4.2, 4.1, 4.1], "rev-vdW-DF2": [4.2, 4.1, 4.1], "optB88-vdW": [4.2, 4.1, 4.1], "spread": [0.0, 0.0, 0.0]}, "other_reactions": [{"equation": "HfCl₄ → HfCl₃* + Cl*", "r²SCAN+rVV10": {"reaction_energy_eV": -3.03}, "notes_on_the_results": {"doubts": ["At 250 °C its product mostly falls back."]}}]}, "Si₃N₄": "It wasn't calculated, since this layer isn't shown to stay at any of these temperatures, by any of the methods."}, "comparison": {"about": "These are calculated steps on ideal slabs, and no forecast of whether or where a film grows, even where the methods agree. A rule that we built on such steps called 22 of 50 published cases of selective deposition rightly (44%), where always saying “no selectivity” gets 25. What follows comes from the same states as the rates above. The precursor's uptake is how often an empty site gains it for at least a second. Where the bound molecule stays that long, every collision is assumed to count, less any that a calculated saddle before that state turns back. Otherwise it's the collisions times the chance of its likeliest reaction that leaves its central atom there. It has a range where a product can fall back or carry that atom off, or where the whole molecule, if it ignored its neighbours, would fill most sites but leaves within a second, as the further step that uses that state up takes a second or no time. Where r²SCAN+rVV10 has a by-product leave within that second, its calculated exit is the further step, and gives no range. By our own criterion the inhibitor stays where a lone molecule takes the layer's form within 100 s at 100 Pa, and then can't return to the gas within a second. A form that loses an H to a metal, or an acidic one to a bare metallic nitride's N or a metal's adsorbed O (whose hop to the metal is assumed), stays instead unless it's over 0.2 eV uphill in free energy, with that H adsorbed or gone as H₂ at 0.1 Pa, and always where we lack the H's energy. The layer is then taken to be complete, unless heat removes one of its molecules, or takes one over the top of a scission on a metal (other than a β hydrogen's), within a second, which may only thin it, and the precursor then has no rate. Nor has it where a form that wouldn't last crosses such a top, or loses one of two fragments other than H, sooner than it returns to the gas. Otherwise, where no form stays the surface is taken to be clean, though a few molecules may still break there, and where only another form does, whose layer wasn't calculated, the precursor has no rate. A layer is full by our own cut-off on what a further molecule gains, and a missing molecule's site is as it was before the inhibitor came. Further bonds, cross-links and reactions of a molecule's leftover ligands are left out, and only a few sorts of loss were searched. A form that has given off a by-product is assumed not to return, though on a hydroxylated oxide it might, by taking a neighbouring OH's proton.", "the_inhibitor's_fate": {"W(110)": {"note": "These leave out its decomposition, which has no calculated rate.", "r²SCAN+rVV10": ["stays unless it decomposes", "stays unless it decomposes", "stays unless it decomposes"], "rev-vdW-DF2": ["stays unless it decomposes", "stays unless it decomposes", "stays unless it decomposes"], "optB88-vdW": ["stays unless it decomposes", "stays unless it decomposes", "stays unless it decomposes"]}, "Si₃N₄": {"r²SCAN+rVV10": ["reacts too slowly to stay", "doesn't stay", "doesn't stay"], "rev-vdW-DF2": ["reacts too slowly to stay", "doesn't stay", "doesn't stay"], "optB88-vdW": ["reacts too slowly to stay", "doesn't stay", "doesn't stay"], "ωB97M-V": ["reacts too slowly to stay", "reacts too slowly to stay", "doesn't stay"]}}, "log10_of_the_precursor's_uptake_on_W(110)_over_that_on_Si₃N₄": {"without the inhibitor": {"r²SCAN+rVV10": [0.0, 0.0, 0.0], "rev-vdW-DF2": [0.0, 0.0, 0.0], "optB88-vdW": [0.0, 0.0, 0.0], "spread": [0.0, 0.0, 0.0]}}, "at_250_C": {"the inhibitor": "By r²SCAN+rVV10, on W(110) the inhibitor stays unless it decomposes, and on Si₃N₄ it doesn't stay. On W(110) one more molecule would still lower the free energy, by about 0.8 eV, so a real layer may be denser, and may block better. On W(110) no rate is given for the layer's loss by heat.", "without the inhibitor": "By r²SCAN+rVV10, on W(110) the precursor binds by 3.1 eV and stays, and is assumed to be taken up at every collision, which is an upper limit, as any barrier on its way in is left out. On Si₃N₄ the precursor binds by 2.1 eV and stays, and is assumed to be taken up at every collision, which is an upper limit, as any barrier on its way in is left out. Its calculated uptake is within tenfold on the two by all 3 methods. It's over 1 s⁻¹ on both by all 3 methods."}}}